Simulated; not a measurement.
{"formula": "URuSi", "space_group": "Pnma", "property": "relaxed structure and formation energy", "method": {"name": "r²SCAN", "program": "dft", "known_error": "On compounds of Pa to Cm in our tests, with or without rVV10, it missed over 50 measured formation enthalpies by 0.07 to 0.08 eV per atom and 147 volumes by 2.2% on average."}, "notes": ["The hull is built from a list of measured and predicted phases of these elements, in the same method. Most of those were relaxed by a learned potential and then loosely by DFT, which in a few left the potential's cell as it was.", "In our tests the cohesive energies of 22 transition metals missed by 0.4 eV per atom on average, and a compound carries its elements' errors in proportion.", "In our tests the cohesive energies of Th to Cm missed by up to 1 eV per atom.", "The states at the Fermi level are averaged over about 0.1 eV.", "The formation energy is relative to α-U, hcp Ru and diamond Si.", "A partly filled 5f shell has several states in r²SCAN, and a calculation can end in one that is up to 0.1 eV per atom above the lowest, with another gap and another ranking of the magnetic orders. In our tests, r²SCAN's volumes for metals with moments on uranium ran from 4% too small to 7% too large.", "The moments on uranium are the spins alone, without the orbital moment, which opposes the spin and is usually as large or larger. The real moments on uranium, and their order, may be quite different, and in many such metals they vanish.", "Uranium has no stable isotope, so this crystal is radioactive.", "DFT can miss strong correlation in the 5f bands of uranium, so the real states at the Fermi level may be quite different.", "r²SCAN can give a metal moments that are too large, or that the real one lacks, and can choose the wrong order."], "caution": "Some of these results are doubtful; see the notes after them.", "structure": {"cell": {"a": 7.232, "b": 4.32, "c": 6.79}, "sites": [["U", "4c", 0.0207, 0.25, 0.169], ["Ru", "4c", 0.362, 0.25, 0.9318], ["Si", "4c", 0.1976, 0.25, 0.6116]], "relaxed_in": "r²SCAN", "before_relaxation": {"source": "a calculated one from the Materials Project", "space_group": "Pnma", "cell": {"a": 7.486, "b": 4.208, "c": 6.54}, "sites": [["U", "4c", 0.0063, 0.25, 0.1526], ["Ru", "4c", 0.3714, 0.25, 0.9281], ["Si", "4c", 0.195, 0.25, 0.6124]]}}, "values": {"formation_energy_eV_per_atom": -0.67, "energy_above_hull_meV_per_atom": 20, "cohesive_energy_eV_per_atom": 6.15, "band_gap_eV": 0.0, "states_at_fermi_level_per_eV_per_atom": 0.78, "unenhanced_sommerfeld_coefficient_mJ_per_K2_per_mol_of_atoms": 1.83, "density_g_per_cm3": 11.5, "volume_Å3_per_atom": 17.68, "magnetic_order": "antiferromagnetic", "kind_of_order_is_decided_in_this_method": true, "net_moment_μB_per_formula_unit": 0.0, "formation_energy_with_spin_orbit_eV_per_atom": -0.69, "band_gap_with_spin_orbit_eV": 0.0, "states_at_fermi_level_with_spin_orbit_per_eV_per_atom": 0.88, "dimensions_of_bonding": 3, "is_polar": false, "nearest_neighbours_Å": {"Ru–Si": 2.44, "U–Ru": 2.93}, "neighbours": {"U": "4 Ru (2 at 2.93, 1 at 2.94 and 1 at 2.95 Å), 6 Si at 2.99 to 3.27 Å and 4 U (2 at 3.17 and 2 at 3.78 Å) [2 more Ru at 3.58 Å]", "Ru": "4 Si (1 at 2.44, 1 at 2.48 and 2 at 2.52 Å), 4 U (2 at 2.93, 1 at 2.94 and 1 at 2.95 Å) and 2 Ru at 3.08 Å", "Si": "4 Ru (1 at 2.44, 1 at 2.48 and 2 at 2.52 Å) and 6 U at 2.99 to 3.27 Å"}, "shortest_distances_of_other_pairs_Å": {"Si–Si": 3.89}, "lowest_mixture_of_other_formulas": [{"formula": "URu2Si2", "space_group": "I4/mmm", "share_of_atoms": 0.833, "formation_energy_eV_per_atom": -0.828, "structure_is_from": "the Materials Project"}, {"formula": "U", "share_of_atoms": 0.167}], "energy_above_that_mixture_meV_per_atom": 20}, "measured": ["Measurements find no magnetic order, by magnetic and heat-capacity measurements (Buschow et al., Journal of Applied Physics, 1991)."], "notes_on_the_results": {"notes": ["A learned potential took the first steps in at least one of the crystal's relaxations, and DFT finished the one that gave this structure. No distortion of lower symmetry was looked for, except any that an order of spins or orbitals brings, so the crystal may be unstable against one.", "The values with spin–orbit coupling rest on a further run, with no atom moved and the spins started along c. All the others leave it out. With Pa to Cm we haven't tested the coupling's effect on the formation energy against measurement, and it can differ much between functionals and between programs. The coupling's change in the states at the Fermi level is only rough, above all near a band's edge, since its tetrahedra aren't corrected for the bands' curvature.", "Learned potentials relaxed some other structures of this formula and put them higher, and DFT didn't calculate them, so one may still be lower. The nearest are in space groups Cmcm and P-62m, and are estimated to lie about 35 and 40 meV per atom higher.", "The relaxed crystal is itself among the listed phases, one from the Materials Project, and the Materials Project or the COD lists a sample in its space group.", "Its starting structure has U atoms only 2.90 Å apart, so it was also relaxed from the more open forms that r²SCAN gives UIrSi and URhSi. Its ground state, which is the lowest of the three, comes from one of those.", "Its structure is the one to which parallel spins relaxed, since relaxing its own order promised next to no gain. That leaves forces of up to 0.07 eV/Å."]}, "run_times": {"relaxation_and_ground_state": ["r²SCAN single point, 54 runs: from 45 s (12 atoms, 224 k-points, light settings) to 20 min (24 atoms, 112 k-points, spin-polarised, light settings) on 4 vCPUs, summing to 5.2 h.", "r²SCAN single point, 25 runs (spin-polarised): from 30 s (12 atoms, 250 k-points, light settings) to 10 min (48 atoms, 96 k-points, light settings) on 16 vCPUs, summing to 59 min.", "r²SCAN relaxation, 9 runs (spin-polarised): from 55 s (12 atoms, 200 k-points, 2 steps) to 12 min (24 atoms, 105 k-points, 8 steps) on 16 vCPUs, summing to 65 min.", "r²SCAN relaxation, 3 runs (12 atoms, spin-polarised): from 7.3 min (180 k-points, 7 steps) to 41 min (200 k-points, 10 steps) on 4 vCPUs (Intel Xeon), summing to 61 min.", "r²SCAN single point with band energies (24 atoms, 216 k-points, bands at 154 k-points, spin-polarised): 16 min on 16 vCPUs (Intel Xeon).", "r²SCAN single point with density of states (24 atoms, 63 k-points, 504-point k-mesh for the density of states, spin-polarised): 12 min on 16 vCPUs (Intel Xeon).", "r²SCAN+SOC single point with density of states (24 atoms, 63 k-points, 504-point k-mesh for the density of states): 68 min on 16 vCPUs (Intel Xeon).", "Together these used 83 vCPU-hours."]}}